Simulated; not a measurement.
{"formula": "C20H18I2N2O6Pd", "space_group": "P-1", "property": "effective masses", "method": {"name": "r²SCAN+rVV10 without spin–orbit coupling or phonons, as the bare bands' conductivity masses, averaged over each edge's carriers at 300 K", "program": "The DFT code and BoltzTraP2 26.3.1"}, "notes": ["A carrier's mass is the harmonic mean over directions.", "The distance to the next band is the least at one k-point, among the states within 0.1 eV of the edge.", "Spin–orbit coupling on its heavy atoms can change the masses markedly.", "Values are capped at 50 mₑ. A heavier mass is only rough, and the interpolation's noise can make it far too light.", "Coordinates of k are in the reciprocal axes of the conventional cell.", "The remaining notes are on the crystal's structure and ground state.", "In a crystal of molecules, the gap in r²SCAN+rVV10 was typically 35 to 45% narrower than by G₀W₀ in our tests.", "With spin–orbit coupling a gap in r²SCAN+rVV10 is usually too narrow, so it needn't be nearer the real one than the gap without."], "values": {"electron_mass_mₑ": 3.4, "electron_masses_by_direction_mₑ": {"at 9° from a": 1.5, "at 19° from b": 5.8, "at 5° from the normal to the ab plane": 37}, "electron_density_of_states_mass_mₑ": 3.4, "effective_density_of_conduction_states_at_300_K_per_cm3": 1.6e+20, "conduction_bottom_at": "zone-boundary point k = (0.5, 0, 0)", "distance_to_the_next_conduction_band_eV": 0.17, "hole_mass_mₑ": 4.1, "hole_masses_by_direction_mₑ": {"along a": 1.4, "at 16° from the normal to the ac plane": "over 50", "at 12° from [1−1−1]": "over 50"}, "hole_density_of_states_mass_mₑ": 5.9, "effective_density_of_valence_states_at_300_K_per_cm3": 3.6e+20, "valence_top_at": "zone-boundary point k = (0, 0, 0.5)", "distance_to_the_next_valence_band_eV": 0.2}, "structure": {"cell": {"a": 4.9, "b": 9.584, "c": 13.37, "alpha": 68.46, "beta": 77.71, "gamma": 80.51}, "sites": [["N", "2i", 0.3212, 0.1028, 0.1335], ["H", "2i", 0.1246, 0.4511, 0.5753], ["H", "2i", 0.1653, 0.578, 0.8234], ["H", "2i", 0.2056, 0.3875, 0.3708], ["H", "2i", 0.2592, 0.6635, 0.414], ["H", "2i", 0.2992, 0.9984, 0.5636], ["H", "2i", 0.2808, 0.2687, 0.5781], ["H", "2i", 0.4448, 0.6459, 0.9314], ["H", "2i", 0.4075, 0.9361, 0.3303], ["H", "2i", 0.5149, 0.6257, 0.3074], ["Pd", "1a", 0, 0, 0], ["C", "2i", 0.0539, 0.7481, 0.6196], ["C", "2i", 0.2183, 0.7847, 0.6867], ["C", "2i", 0.2006, 0.0659, 0.0828], ["C", "2i", 0.2566, 0.6846, 0.7904], ["C", "2i", 0.3369, 0.9218, 0.6432], ["C", "2i", 0.3189, 0.3866, 0.5529], ["C", "2i", 0.4129, 0.7209, 0.8507], ["C", "2i", 0.4513, 0.5945, 0.3955], ["C", "2i", 0.4937, 0.9596, 0.7025], ["C", "2i", 0.4715, 0.1413, 0.1937], ["O", "2i", 0.0541, 0.8179, 0.5229], ["O", "2i", 0.0939, 0.3687, 0.3234], ["O", "2i", 0.3969, 0.4387, 0.4364], ["I", "2i", 0.0577, 0.7255, 0.1392]], "relaxed_in": "r²SCAN+rVV10", "starting_structure": "a measured one from the Crystallography Open Database"}, "ground_state": {"method": "r²SCAN+rVV10", "program": "dft", "energy_above_hull_meV_per_atom": 264, "magnetic_order": "none"}, "notes_on_the_results": {"notes": ["Holes, whose edge lies at the zone-boundary point k = (0, 0, 0.5): 1.36 mₑ along a, 210 at 16° from the normal to the ac plane and 450 at 12° from [1−1−1], with a harmonic mean of 4.05. Their density-of-states mass, with all bands and valleys, is 5.89 mₑ. At the edge's own wavevector, the next band lies 0.34 eV lower. Among the states within 0.1 eV of the edge, that vertical distance falls to about 0.20 eV.", "The remaining notes are on the crystal's structure and ground state.", "Its volume ends 8% smaller than in the measured structure from which it began. The calculation leaves out thermal and zero-point expansion."], "on_the_method": {"known_error": "We have no test on crystals of molecules or on bands as narrow as its electrons' and holes', whose masses depend strongly on the functional, and whose real carriers often hop as small polarons."}}, "run_times": {"this_property": ["r²SCAN+rVV10 single point with band energies, 5 runs (49 atoms, 24 k-points): from 16 s (bands at 93 k-points) to 57 s (bands at 292 k-points) on 16 vCPUs, summing to 2.5 min.", "BoltzTraP2, band interpolation and Boltzmann transport (49 atoms, 6 bands, 400 irreducible k-points): 5 s on 4 vCPUs (Intel Xeon).", "Together these used 40 vCPU-minutes."]}}